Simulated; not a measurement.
{"formula": "Fe5Zn3", "space_group": "Cmmm", "property": "magnetocrystalline anisotropy and orbital moments", "method": {"name": "r²SCAN with spin–orbit coupling, in the projected form, by second variation, summed by tetrahedra, without the spins' canting", "program": "dft", "known_error": "On 20 ferromagnetic metals in our tests, given their measured structures and orders, it had the measured easy direction for 16 and the anisotropy constant within a factor of two for 10, but another order can reverse its sign. r²SCAN has no unique form for spins that can tilt. On 60 random magnets with small cells, in the DFT code but with smearing, older PAW data and coarser k-meshes, the spin–orbit part in its multicollinear form, which we trust less, differed from the projected form's by a median of 21%, and had the other sign for 6."}, "notes": ["The anisotropy field is 2K/M, the magnetic hardness is √(K/μ₀M²), and the bound on the energy product is for a coercivity as large as that field.", "The anisotropy is for 0 K, and includes the dipolar energy. We haven't tested the orbital moments against measurements.", "An element's sites are numbered as they come in the structure.", "The remaining notes are on the crystal's structure and ground state.", "r²SCAN puts the magnetic metals Cr, Fe and Co too low in energy beside many of their compounds, so one that has been made can seem unstable, most of all where that element is among its competing phases.", "r²SCAN can give a metal moments that are too large, or that the real one lacks, and can choose the wrong order."], "structure": {"cell": {"a": 7.532, "b": 7.38, "c": 3.553}, "sites": [["Fe", "2a", 0, 0, 0], ["Fe", "4e", 0.25, 0.25, 0], ["Fe", "4h", 0.2465, 0, 0.5], ["Zn", "2b", 0.5, 0, 0], ["Zn", "4j", 0, 0.2467, 0.5]], "relaxed_in": "r²SCAN", "starting_structure": "a calculated one from the Alexandria database"}, "values": {"anisotropy_constant_MJ_per_m3": 0.66, "anisotropy_energy_meV_per_magnetic_atom": 0.082, "easy_axis": "a", "hard_axis": "c", "direction_is_clear_of_the_k_point_error": true, "anisotropy_field_T": 1.1, "magnetic_hardness_parameter": 0.6, "bound_on_the_energy_product_kJ_per_m3": 457, "spin_magnetisation_T": 1.52, "orbital_moments_μB": {"spins along a": {"Fe1": 0.046, "Fe2": 0.05, "Fe3": 0.05, "Zn1": -0.001, "Zn2": -0.002}, "spins along b": {"Fe1": 0.053, "Fe2": 0.05, "Fe3": 0.054, "Zn1": -0.002, "Zn2": -0.003}}}, "ground_state": {"method": "r²SCAN", "program": "dft", "energy_above_hull_meV_per_atom": 21, "magnetic_order": "ferromagnetic"}, "notes_on_the_results": {"notes": ["Spin–orbit coupling is added to the collinear state by second variation. In r²SCAN the spin moments within atomic spheres are Fe1 2.81, Fe2 2.73, Fe3 2.72, Zn1 −0.07, Zn2 −0.09 μB.", "The easiest direction is a. Spins along b cost 0.082 meV per magnetic atom more, and along c, the hardest, 0.089. The barrier between the first two is K = 0.66 MJ/m³, to within about 0.02 from the k-points and how they are summed.", "In meV per magnetic atom, the energy along b less that along a is made of +0.104 from spin–orbit coupling in second variation with smearing, +0.001 from removing the smearing and −0.023 from the dipolar fields between the atoms (without a sample's shape). Half the change in each element's spin–orbit energy is Fe +0.078, Zn +0.025. That splits what two elements cause together equally between them, and would add up to the first part if second order were exact.", "Orbital moments are means over a site's atoms, projected on orthogonalised (Löwdin) atomic orbitals, in second variation, and positive where parallel to the atom's spin.", "The dipolar part is summed over the spin density of the run without spin–orbit coupling. It leaves out each atom's field on itself, taking an atom to be all the points that lie nearest to it.", "In its projected form, r²SCAN sees the spin density only along the direction that is being tested, so a tilt of the spins away from that direction has no exchange field. Symmetry lets the spins cant when they lie along some of these directions. The projected form leaves out the energy of that canting, which can exceed the whole anisotropy, and reverse its sign.", "The finest k-mesh has 3,456 points. The directions' energies are summed on it by tetrahedra, which have no smearing but converge more slowly with the k-mesh. The density, the spin and orbital moments and the elements' shares have a Gaussian smearing of 0.1 eV. The PAW data and the cutoff, of 561 eV, are the defaults of the DFT code."]}, "run_times": {"this_property": ["r²SCAN single point (8 atoms, 432 k-points, spin-polarised): 32 s on 4 vCPUs (Intel Xeon).", "NumPy and SciPy, dipolar sum over the spin density: 5 s on 4 vCPUs (Intel Xeon).", "r²SCAN single point with force-theorem magnetic anisotropy, continued from the converged state (8 atoms, 432 k-points, 3,456-point k-mesh for the non-self-consistent bands, spin-polarised): 4.5 min on 4 vCPUs (Intel Xeon).", "Together these used 20 vCPU-minutes."]}}